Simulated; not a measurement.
{"formula": "VO2F", "space_group": "P1", "property": "relaxed structure and formation energy", "method": {"name": "r²SCAN", "program": "dft", "known_error": "On oxides and halides in our tests, it missed measured formation enthalpies by 0.07 eV per atom and volumes by 1% on average. Its competing phases and elements may have used any of our builds. Put on one zero, their energies agreed within 0.13 meV per atom in nine of ten, but about one magnetic run in fifty ended in another state."}, "notes": ["The hull is built from a list of measured and predicted phases of these elements, in the same method. Most of those were relaxed by a learned potential and then loosely by DFT, which in a few left the potential's cell as it was.", "In our tests the cohesive energies of 22 transition metals missed by 0.4 eV per atom on average, and a compound carries its elements' errors in proportion.", "A label such as V1 counts that element's sites, in the structure's order.", "The formation energy is relative to bcc V, O₂ molecules and F₂ molecules.", "In our tests on thirteen oxides of pentavalent V, the gap in r²SCAN was from 13% narrower than the measured one to 30% wider, and more often wider."], "values": {"formation_energy_eV_per_atom": -2.619, "energy_above_hull_meV_per_atom": 23, "cohesive_energy_eV_per_atom": 5.43, "band_gap_eV": 2.04, "gap_is_direct": false, "least_direct_gap_eV": 2.07, "density_g_per_cm3": 3.46, "volume_Å3_per_atom": 12.24, "magnetic_order": "none", "dimensions_of_bonding": 3, "is_polar": true, "nearest_neighbours_Å": {"V–O": 1.61, "V–F": 1.82}, "neighbours": {"V1, V2 and V5": "4 O (2 at 1.61 to 1.68 and 2 at 2.06 to 2.15 Å) and 2 F at 1.82 to 1.96 Å [VO₄F₂ octahedron, uneven bonds, angles 78 to 104°]", "V3, V4 and V6": "4 O (2 at 1.63 to 1.66 and 2 at 1.89 to 1.95 Å, the nearest two 103 to 105° apart) and 2 F at 1.99 to 2.20 Å [VO₄F₂ octahedron, uneven bonds, angles 74 to 105°]", "O1, O2, O3, O4, O5, O7, O11 and O12": "2 V (1 at 1.63 to 1.66 and 1 at 1.92 to 2.11 Å) (155 to 171° apart)", "O6": "2 V at 1.61 and 2.15 Å (165° apart)", "O8, O9 and O10": "2 V (1 at 1.67 to 1.68 and 1 at 1.89 to 1.92 Å) (139 to 145° apart)", "F1, F2 and F4": "2 V (1 at 1.82 to 1.85 and 1 at 2.15 to 2.20 Å) (169 to 172° apart)", "F3 and F6": "2 V at 1.94 to 2.02 Å (140 to 143° apart)", "F5": "2 V at 1.86 and 2.14 Å (141° apart)"}, "shortest_distances_of_other_pairs_Å": {"V–V": 3.35}, "lowest_mixture_of_other_formulas": [{"formula": "V2O3F4", "space_group": "C2/c", "share_of_atoms": 0.562, "formation_energy_eV_per_atom": -2.771, "structure_is_from": "our own calculations"}, {"formula": "V2O5", "space_group": "P4/n", "share_of_atoms": 0.438, "formation_energy_eV_per_atom": -2.478, "structure_is_from": "our own calculations"}], "energy_above_that_mixture_meV_per_atom": 23}, "structure": {"cell": {"a": 5.137, "b": 5.143, "c": 12.769, "alpha": 88.76, "beta": 89.17, "gamma": 60.6}, "sites": [["V", "1a", 0, 0, 0], ["V", "1a", 0.0314, 0.0326, 0.5037], ["V", "1a", 0.3372, 0.3879, 0.3372], ["V", "1a", 0.4134, 0.2498, 0.8334], ["V", "1a", 0.6733, 0.647, 0.1718], ["V", "1a", 0.7778, 0.6146, 0.6718], ["O", "1a", 0.0635, 0.5544, 0.2547], ["O", "1a", 0.0453, 0.4153, 0.7578], ["O", "1a", 0.1458, 0.2092, 0.4223], ["O", "1a", 0.2818, 0.6434, 0.4219], ["O", "1a", 0.303, 0.0918, 0.9234], ["O", "1a", 0.3949, 0.7494, 0.0933], ["O", "1a", 0.6096, 0.9781, 0.7515], ["O", "1a", 0.6373, 0.412, 0.2567], ["O", "1a", 0.7378, 0.2211, 0.9146], ["O", "1a", 0.8139, 0.2956, 0.5894], ["O", "1a", 0.8222, 0.8987, 0.0833], ["O", "1a", 0.9417, 0.7318, 0.5882], ["F", "1a", 0.1602, 0.6632, 0.9224], ["F", "1a", 0.3691, 0.8743, 0.5872], ["F", "1a", 0.4701, 0.5533, 0.7527], ["F", "1a", 0.4961, 0.9762, 0.2552], ["F", "1a", 0.72, 0.0645, 0.4226], ["F", "1a", 0.9637, 0.3276, 0.0855]], "relaxed_in": "r²SCAN", "before_relaxation": {"source": "a calculated one from the Materials Project", "space_group": "P1", "cell": {"a": 5.136, "b": 5.152, "c": 13.019, "alpha": 88.84, "beta": 89.23, "gamma": 60.85}, "sites": [["V", "1a", 0, 0, 0], ["V", "1a", 0.0276, 0.0346, 0.5027], ["V", "1a", 0.3332, 0.3941, 0.3365], ["V", "1a", 0.4132, 0.2519, 0.8327], ["V", "1a", 0.6735, 0.6469, 0.17], ["V", "1a", 0.7765, 0.6189, 0.6703], ["O", "1a", 0.049, 0.5757, 0.2555], ["O", "1a", 0.0499, 0.4009, 0.7552], ["O", "1a", 0.1313, 0.227, 0.4202], ["O", "1a", 0.2922, 0.6513, 0.4217], ["O", "1a", 0.306, 0.0737, 0.9195], ["O", "1a", 0.3972, 0.7328, 0.0876], ["O", "1a", 0.6301, 0.9797, 0.7506], ["O", "1a", 0.6397, 0.3998, 0.2541], ["O", "1a", 0.7252, 0.2382, 0.9173], ["O", "1a", 0.796, 0.3089, 0.587], ["O", "1a", 0.812, 0.9064, 0.0855], ["O", "1a", 0.9571, 0.73, 0.5875], ["F", "1a", 0.1274, 0.6627, 0.921], ["F", "1a", 0.3682, 0.9034, 0.5866], ["F", "1a", 0.4612, 0.5686, 0.7533], ["F", "1a", 0.4644, 0.9791, 0.2521], ["F", "1a", 0.7148, 0.0576, 0.421], ["F", "1a", 0.9797, 0.3227, 0.0859]]}}, "notes_on_the_results": {"notes": ["DFT reaches this structure both by itself and after a learned potential has taken the relaxation's first steps. No distortion of lower symmetry was looked for, except any that an order of spins or orbitals brings, so the crystal may be unstable against one.", "Through its 4 O and 2 F, each V shares corners with 6 V (V–O/F–V 139 to 172°).", "Another structure of this formula, one from the Materials Project in space group Cc, lies 19 meV per atom below the crystal. That structure has a formation energy of −2.639 eV per atom and 12.1 Å³ per atom, and is listed with 8 atoms in its primitive cell. On its own mesh of k-points, that structure's gap is 1.8 eV in r²SCAN.", "The V₂O₅ in the mixture lies 12 meV per atom below a measured form, which is in space group Pmmn (COD 2020756).", "No moments survive from a start with parallel spins.", "The band gap is indirect, from the zone-boundary point k = (0, 0, 0.5) to the zone-boundary point k = (0.5, 0.5, 0). The least direct gap lies at the zone-boundary point k = (0, 0, 0.5). Here k is in the reciprocal axes of the conventional cell."]}, "run_times": {"relaxation_and_ground_state": ["The learned potential PET-OMat, first guess at the structure, which DFT may not use (24 atoms): 12 s on 4 vCPUs (Intel Xeon).", "r²SCAN single point, 3 runs (24 atoms): from 22 s (40 k-points, spin-polarised) to 29 s (140 k-points) on 16 vCPUs (Intel Xeon), summing to 73 s.", "r²SCAN relaxation, 2 runs (24 atoms): 16 s (24 k-points, 8 steps) and 32 s (40 k-points, 9 steps) on 16 vCPUs (Intel Xeon).", "r²SCAN single point with band energies, 2 runs (24 atoms, 40 k-points): 14 s (bands at 45 k-points) and 39 s (bands at 131 k-points) on 16 vCPUs (Intel Xeon).", "Together these used 47 vCPU-minutes."]}}